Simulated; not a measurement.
{"formula": "Y3MgRh4", "space_group": "R-3m", "property": "orbital make-up of the electronic states", "method": {"name": "r²SCAN, with Löwdin's projections of the states", "program": "our DFT code", "known_error": "In our tests on 61 crystals, our DFT code and VASP agreed within 0.05 eV on a centre and 1 point on a share nine times in ten, but another choice of orbitals often changes a share by 10 to 60% of itself, and typically moves a centre by 0.1 eV, or by 0.3 for an early metal's d and 0.7 for a metal's p."}, "notes": ["Our DFT code projects the states on free atoms' orbitals, made orthogonal by Löwdin's method, and our own script averages over energy, so counts and shares are approximate.", "A shell's centre is the mean energy of the middle 80% of its filled states, over all its element's atoms, and its marks are the means around their 10% and 90% points. Its count includes its share of the bonds, so a formally empty shell has one too.", "Energies are from the Fermi level, and states are counted down to −12 eV, or −17 for Y 4d. A shell may have gaps between its marks, so its centre is a mean and needn't be a level. Weight in a distant band can pull a mark far out, and the centre too.", "Densities of states are of both spins, and are converged to about 5%, except beside narrow peaks and in dips. Those at the Fermi level are averaged over about 0.1 eV, so beside a steep edge they take in its tail.", "The rest of the states lies in shells that aren't named, such as most elements' outer s, or in no orbital, as between the atoms. Most metals' empty p shells aren't projected on, so their neighbours' counts and shares take in part of that weight.", "The d shell of Y is wide enough to take in part of the neighbours' states, so its weight in the filled states and at the Fermi level can be too high."], "values": {"filled_shells": {"Y 4d": {"electrons_per_atom": 2.1, "centre_eV": -2.57, "lower_mark_eV": -3.8, "upper_mark_eV": -0.7}, "Rh 4d": {"electrons_per_atom": 8.5, "centre_eV": -2.33, "lower_mark_eV": -3.5, "upper_mark_eV": -1.3}}, "states_at_the_fermi_level_per_eV_per_atom": 0.34, "mean_states_per_eV_per_atom_in_ranges_from_the_fermi_level": {"−1.5 to 0 eV": 0.59, "−0.3 to 0 eV": 0.31, "0 to 0.3 eV": 0.31, "0 to 1.5 eV": 0.51}, "shares_at_the_fermi_level_percent": {"Y 4d": 38, "Rh 4d": 30, "the rest": 32}, "states_at_the_fermi_level_per_eV_per_atom_of_its_element": {"Y 4d": 0.35, "Rh 4d": 0.21}}, "structure": {"cell": {"a": 4.734, "c": 23.117}, "sites": [["Y", "3a", 0, 0, 0], ["Y", "6c", 0, 0, 0.2444], ["Mg", "3b", 0, 0, 0.5], ["Rh", "6c", 0, 0, 0.1246], ["Rh", "6c", 0, 0, 0.3764]], "relaxed_in": "r²SCAN", "starting_structure": "a calculated one from the Alexandria database"}, "ground_state": {"method": "r²SCAN", "program": "our DFT code", "energy_above_hull_meV_per_atom": 0, "magnetic_order": "none"}, "notes_on_the_results": {"notes": ["Within 1.5 eV of the Fermi level the density of states, per eV and atom and averaged over about 0.1 eV, is highest (1.81) at the lower end of that range. Within 1.5 eV of the Fermi level it is lowest (0.29) at +0.25 eV."]}, "run_times": {"this_property": ["Our DFT code, r²SCAN single point with density of states (8 atoms, 9×9×9 k-mesh, 16×16×16 k-mesh for the density of states): 29 s on 16 vCPUs (AMD EPYC)."]}}